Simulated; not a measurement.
{"formula": "BeAl2O4", "space_group": "Pnma", "property": "the gap in a hybrid made for molecules, with unscreened exchange at long range", "method": {"name": "a long-range corrected hybrid, starting from the crystal as relaxed in r²SCAN", "program": "dft", "settings": {"hybrid": "CAM-B3LYP"}, "run_in": "CAM-B3LYP", "as_run": ["The DFT code calculated the crystal as relaxed in r²SCAN, with no atom moved, in CAM-B3LYP, which has 19% exact exchange at short range and 65% at long range, with parameters fitted to molecules."], "in_general": "CAM-B3LYP (Yanai et al., 2004) and LC-ωPBE (Vydrov and Scuseria, 2006) lack a crystal's screening. Spin–orbit coupling and zero-point motion are left out. Allowing for those, in our tests CAM-B3LYP's gaps were 1 to 3 eV too wide in semiconductors and main-group oxides, and LC-ωPBE's 4 to 5, reaching 5 and 7 with partly filled d shells. CAM-B3LYP was within about 1 eV in alkali halides and alkaline-earth fluorides. The DFT code gives the levels and the moments. Our own scripts find the band edges, taking levels between the k-mesh's points from a like hybrid of shorter range."}, "notes": ["The DFT code calculated the crystal as relaxed in r²SCAN, with no atom moved, in CAM-B3LYP, which has 19% exact exchange at short range and 65% at long range, with parameters fitted to molecules."], "structure": {"cell": {"a": 9.403, "b": 5.473, "c": 4.422}, "sites": [["Be", "4c", 0.0925, 0.25, 0.4328], ["Al", "4a", 0, 0, 0], ["Al", "4c", 0.2726, 0.25, 0.9949], ["O", "4c", 0.0903, 0.25, 0.7868], ["O", "4c", 0.4333, 0.25, 0.241], ["O", "8d", 0.1632, 0.0157, 0.2568]], "relaxed_in": "r²SCAN", "starting_structure": "a measured one from the Crystallography Open Database"}, "values": {"band_gap_by_CAM-B3LYP_in_eV": 11.81}, "notes_on_the_results": {"notes": ["Band gap (CAM-B3LYP): 11.81 eV, direct, at Γ. r²SCAN's own gap is 7.35 eV, and direct."]}, "run_times": {"this_calculation": ["CAM-B3LYP single point (28 atoms, 30 k-points): 31 s on 16 vCPUs (Intel Xeon).", "The DFT code, double-range-separated hybrid single point with band energies (28 atoms, 30 k-points, bands at 4 k-points): 41 s on 16 vCPUs (AMD EPYC).", "Together these used 19 vCPU-minutes."]}}